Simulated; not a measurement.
{"formula": "Na2Pd(SO4)2", "space_group": "P-1", "property": "orbital make-up of the electronic states", "method": {"name": "r²SCAN, with Löwdin's projections of the states", "program": "our DFT code", "known_error": "In our tests on 61 crystals, our DFT code and VASP agreed within 0.05 eV on a centre and 1 point on a share nine times in ten, but another choice of orbitals often changes a share by 10 to 60% of itself, and typically moves a centre by 0.1 eV, or by 0.3 for an early metal's d and 0.7 for a metal's p."}, "notes": ["Our DFT code projects the states on free atoms' orbitals, made orthogonal by Löwdin's method, and our own script averages over energy, so counts and shares are approximate.", "A shell's centre is the mean energy of the middle 80% of its filled states, over all its element's atoms, and its marks are the means around their 10% and 90% points. Its count includes its share of the bonds, so a formally empty shell has one too.", "What a shell has below the lowest energy that is counted, as in the 2s bands of N, O and F, is left out, so its count can be short.", "Energies are from the valence-band top, and states are counted down to −12 eV. A shell may have gaps between its marks, so its centre is a mean and needn't be a level. Weight in a distant band can pull a mark far out, and the centre too.", "The shares of the highest filled and the lowest empty state are means over any states that are degenerate with them. Those within 0.3 eV can differ, since a flatter band nearby can outweigh that state.", "The rest of the states lies in shells that aren't named, such as most elements' outer s, or in no orbital, as between the atoms. Most metals' empty p shells aren't projected on, so their neighbours' counts and shares take in part of that weight.", "The remaining notes are on the crystal's structure and ground state.", "In our tests on compounds of Rh, Ir, Pd, Pt or Au with oxygen or a halogen, the gap in r²SCAN was typically 30 to 50% narrower than HSE06's, which may itself be too wide."], "values": {"filled_shells": {"Pd 4d": {"electrons_per_atom": 8.6, "centre_eV": -1.3, "lower_mark_eV": -5.3, "upper_mark_eV": -0.1}, "S 3p": {"electrons_per_atom": 1.2, "centre_eV": -7.09, "lower_mark_eV": -8.1, "upper_mark_eV": -4.4}, "O 2p": {"electrons_per_atom": 4.9, "centre_eV": -3.93, "lower_mark_eV": -7.8, "upper_mark_eV": -1.4}}, "shares_within_0.3_eV_of_the_valence_band_top_percent": {"Pd 4d": 67, "O 2p": 27, "the rest": 6}, "shares_within_0.3_eV_of_the_conduction_band_bottom_percent": {"Pd 4d": 56, "O 2p": 34, "S 3p": 2, "the rest": 9}, "shares_of_the_highest_filled_state_percent": {"Pd 4d": 64, "O 2p": 30, "the rest": 6}, "shares_of_the_lowest_empty_state_percent": {"Pd 4d": 55, "O 2p": 33, "S 3p": 2, "the rest": 9}}, "structure": {"cell": {"a": 4.789, "b": 5.903, "c": 6.875, "alpha": 75.34, "beta": 87.02, "gamma": 70.38}, "sites": [["Na", "2i", 0.3148, 0.2783, 0.3081], ["Pd", "1a", 0, 0, 0], ["S", "2i", 0.3796, 0.3114, 0.7843], ["O", "2i", 0.216, 0.5691, 0.6863], ["O", "2i", 0.2417, 0.2267, 0.9809], ["O", "2i", 0.3189, 0.6918, 0.1553], ["O", "2i", 0.4059, 0.1416, 0.6578]], "relaxed_in": "r²SCAN", "starting_structure": "a calculated one from the Open Quantum Materials Database"}, "ground_state": {"method": "r²SCAN", "program": "our DFT code", "energy_above_hull_meV_per_atom": 0, "magnetic_order": "none"}, "run_times": {"this_property": ["Our DFT code, r²SCAN single point with density of states (13 atoms, 120 k-points, 1,188-point k-mesh for the density of states): 39 s on 16 vCPUs (Intel Xeon)."]}}